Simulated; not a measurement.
{"formula": "HfFe4Al8", "space_group": "I4/mmm", "property": "electric field gradients and quadrupole couplings", "method": {"name": "r²SCAN", "program": "dft", "known_error": "In our tests on 74 crystals, none a known magnet or with a U, 83 quadrupole couplings lay typically 10% from the measured ones, but small ones can be far off, and in four salts with nearly degenerate d orbitals Fe's Mössbauer splittings were mostly 1.6 to 3 times too large."}, "notes": ["The gradients are for atoms at rest. Vzz is the tensor's principal value of largest size. A coupling is the size of eQVzz/h, for the isotope's tabulated quadrupole moment Q (Stone, IAEA, INDC(NDS)-0833, 2021). A site's number counts its element's sites in the structure's order.", "Spin–orbit coupling is left out, which can move the gradients at and beside Hf. In our tests it moved some heavy elements' by next to nothing, and Bi's in Bi₂Se₃ by over half.", "The gradients are those of the magnetic state, whose order, uneven filling of the orbitals or slight distortion can give a site a gradient or an asymmetry that the structure's symmetry forbids. Where it makes a site's atoms differ, the largest is given. An NQR line leaves out the hyperfine field of that order, which would split it.", "The remaining notes are on the crystal's structure and ground state.", "r²SCAN can give a metal moments that are too large, or that the real one lacks, and can choose the wrong order."], "caution": "Some of these results are doubtful; see the notes after them.", "values": {"sites": {"Hf": {"Vzz_1e21_V_per_m2": 3.27, "asymmetry": 0.0, "isotope": "177Hf", "quadrupole_coupling_size_MHz": 266, "highest_NQR_line_MHz": 57.1}, "Fe": {"Vzz_1e21_V_per_m2": -2.87, "asymmetry": 0.26}, "Al1": {"Vzz_1e21_V_per_m2": -2.4, "asymmetry": 0.47, "Vzz_axis": "at right angles to c", "isotope": "27Al", "quadrupole_coupling_size_MHz": 8.5, "highest_NQR_line_MHz": 2.45}, "Al2": {"Vzz_1e21_V_per_m2": -2.99, "asymmetry": 0.98, "isotope": "27Al", "quadrupole_coupling_size_MHz": 10.6, "highest_NQR_line_MHz": 2.81}}}, "structure": {"cell": {"a": 8.576, "c": 4.941}, "sites": [["Hf", "2a", 0, 0, 0], ["Fe", "8f", 0.25, 0.25, 0.25], ["Al", "8i", 0.3382, 0, 0], ["Al", "8j", 0.2846, 0.5, 0]], "relaxed_in": "r²SCAN", "starting_structure": "a calculated one from the Materials Project"}, "ground_state": {"method": "r²SCAN", "program": "dft", "energy_above_hull_meV_per_atom": 0, "magnetic_order": "ferromagnetic"}, "notes_on_the_results": {"notes": ["By Löwdin's projections, Al1's p orbital along the axis of Vzz holds 0.87 electrons, and the two across it 0.72 each on average; Al2's p orbital along the axis of Vzz holds 0.89 electrons, and the two across it 0.75 each on average. These counts move charge from anions to cations, so they compare only between sites with like neighbours, and to about 0.03 electron. So small an imbalance says little about the gradient.", "At Hf and Fe, a coarser mesh of k-points may change the gradient by up to a quarter, or by 0.04 × 10²¹ V/m² where it is small.", "Where the asymmetry is near 1, Vzz's sign and axis say little."]}, "run_times": {"this_property": ["r²SCAN single point with electric field gradients, 2 runs (13 atoms, spin-polarised): 12 s (500 k-points) and 35 s (1,215 k-points) on 16 vCPUs.", "r²SCAN single point (13 atoms, 640 k-points, spin-polarised): 17 s on 16 vCPUs (AMD EPYC).", "Together these used 17 vCPU-minutes."]}}